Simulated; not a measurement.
{"formula": "Ba4LaTiNb3O15", "space_group": "P3m1", "property": "point defect", "of": {"defect": "O vacancy", "site": ["O", "3d", 0.8311, 0.1689, 0.1858]}, "method": {"name": "r²SCAN supercell at one k-point, searched from several starting structures in PBEsol, corrected for its size, and set against HSE06's band edges", "program": "VASP 6.6.1, with our DFT code for the band edges and the permittivity, and pydefect 0.10.1 for the correction", "known_error": "Seven anion vacancies' levels were 0.6 eV from measured ones on average; formation energies were 0.5 eV off for Schottky and Frenkel pairs, nearly all in halides, and a like calculation of neutral oxygen vacancies was 0.8 eV off."}, "notes": ["The remaining notes are on the crystal's structure and ground state.", "In a wide-gap oxide of Ti, V, Nb, Ta, Mo or W, the gap in r²SCAN is typically 0 to 15% below the measured edge of absorption, by our tests."], "caution": "Some of these results are doubtful; see the notes after them.", "values": {"stable_charges": null, "transition_levels": null, "formation_energy_with_fermi_level_at_valence_band_top_eV": null, "formation_energy_with_fermi_level_in_mid_gap_eV": null}, "structure": {"cell": {"a": 5.74, "c": 11.68}, "sites": [["Ba", "1a", 0, 0, 0], ["Ba", "1a", 0, 0, 0.3691], ["Ba", "1b", "1/3", "2/3", 0.1486], ["Ba", "1c", "2/3", "1/3", 0.5771], ["La", "1b", "1/3", "2/3", 0.7879], ["Ti", "1a", 0, 0, 0.6806], ["Nb", "1b", "1/3", "2/3", 0.4761], ["Nb", "1c", "2/3", "1/3", 0.259], ["Nb", "1c", "2/3", "1/3", 0.8844], ["O", "3d", 0.1695, 0.8305, 0.5827], ["O", "3d", 0.4967, 0.5033, 0.9532], ["O", "3d", 0.4977, 0.5023, 0.3844], ["O", "3d", 0.8311, 0.1689, 0.1858], ["O", "3d", 0.8359, 0.1641, 0.7691]], "relaxed_in": "r²SCAN", "starting_structure": "a calculated one from the Materials Project"}, "ground_state": {"method": "r²SCAN", "program": "our DFT code", "energy_above_hull_meV_per_atom": 15, "magnetic_order": "none"}, "notes_on_the_results": {"notes": ["By its imaginary polar vibration the perfect crystal would distort at 0 K, and these numbers are for the undistorted form.", "Charges from +2 to 0 were calculated, in a supercell of 72 atoms whose images lie 9.9 Å apart. There, at one mean-value k-point, away from Γ, VASP relaxed six defect structures with PBEsol, and then, with r²SCAN, the best at each charge that the defect held. A relaxation stops, often at its first step in the second functional, once it is predicted to gain under 4 meV more in the first or 8 meV in the second, and that gain is counted. One that runs out of steps may have up to 50 meV left. The size correction (after Kumagai and Oba) uses a static permittivity taken as 28 to over 200 by axis. In our DFT code's perturbation theory with r²SCAN a polar vibration is imaginary, at 74i cm⁻¹, so the crystal has no static permittivity of its own, and that vibration is taken as real and very soft. Of three sites it is on the one that is lowest at a charge of +2, by 0.11 and 0.69 eV in PBEsol. Its other charges were started only there, and on another site its levels may differ. Of the five sites that O has, only three were calculated.", "The band edges are HSE06's, by our DFT code, 4.1 eV apart. Aligned by the mean electrostatic potential, HSE06's valence-band top lies 0.72 eV below r²SCAN's, and its conduction-band bottom 0.34 eV above r²SCAN's, whose gap is 3.03 eV with the supercell's settings. Unless it is said below, a deep level stays put while those edges move, so its depth changes by that edge's shift.", "The defect's levels aren't settled, since the perfect crystal itself gains by the distortion that the defect sets off.", "What follows is what came out all the same, and none of it is settled. Started from the distortion around one of the defect's states, the perfect supercell falls by 0.19 eV in PBEsol, and each state's energy may hold a gain of that kind. As the Fermi level rises through the gap, the defect's charge goes from +2 to +1, then 0. (+2/+1) lies 3.61 eV above the valence-band top and 0.48 eV below the conduction-band bottom: its electron traps itself on a single Nb (one with 5 O neighbours). That comes from the closed shell's own orbital, counted from the band edge, which avoids the self-interaction that spreads such a carrier. This level moves with that edge, so HSE06's shift is no part of its depth. (+1/0) isn't settled: at a charge of 0, a further electron may well be held like the one before it, but this method can't show by how much. It isn't known whether the defect can turn negative.", "At a charge of +2, its nearest Nb (at first 1.84 Å away) moves about 0.25 Å outwards. At a charge of +1 the defect has the trapped electron. 60% of its orbital is on one Nb. The Nb's 5 bonds to O, of 1.85 to 2.11 Å, change by between −0.01 and +0.11 Å.", "Formation energy, not settled: −1.46 eV with the Fermi level in mid-gap (−5.56 eV at the valence-band top and 2.15 eV or less at the conduction-band bottom), under the conditions of growth that favour the defect most, with a chemical potential, counted from the element at 0 K, of −3.68 eV for O, in equilibrium with solid Ba₅Nb₄O₁₅ from the Materials Project, solid BaTiO₃ from the Materials Project, solid La₂TiO₅ from the Materials Project, solid La₂Ti₂O₇ from the Materials Project and solid Ba₃Ti₂NbO₉ from Alexandria. Under the conditions that favour it least, it costs 2.58 eV more. Where the energy is below zero, the defect would form until it had moved the Fermi level. These energies put the crystal 15 meV per atom above its competing phases of other formulas, which is within the functional's error, so it is taken as level with them, which narrows the chemical potentials' range or fixes them.", "At a charge of +1 the defect can capture a hole from the valence-band top, which frees 3.61 eV. Its luminescence isn't settled, since its levels aren't, so these numbers are only for information. The atoms then move, by 2.0 amu^½ Å in mass-weighted distance, and give 1.01 eV to phonons, so the emission peaks at 2.60 eV. Of that relaxation, 0.40 eV is the correction for the cell's size, mostly for the ions' polarisation beyond it. The motion and its forces are only those within the cell. By the forces that set off that motion, the phonons' mean energy is 67 meV, and so the Huang–Rhys factor is 15. That makes the band 0.61 eV wide at half its height in the cold, and 0.66 eV at 300 K. The two states' parabolas cross 1.7 eV up, which is the classical barrier to capture without light. Any error in HSE06's gap passes into these energies.", "The remaining notes are on the crystal's structure and ground state.", "Learned potentials relaxed some other structures of this formula and put them higher, and DFT didn't calculate them, so one may still be lower."]}, "run_times": {"this_property": ["Our DFT code, r²SCAN single point (24 atoms, 36 k-points): 16 s on 4 vCPUs (Intel Xeon 6975P-C).", "Our DFT code, HSE06 single point with band energies (24 atoms, 36 k-points, bands at 1 k-point): 87 s on 16 vCPUs (AMD EPYC).", "Our DFT code, r²SCAN single point with band energies (24 atoms, 75 k-points, bands at 4 k-points): 37 s on 4 vCPUs (Intel Xeon).", "Our DFT code, r²SCAN DFPT Γ-point phonons, permittivity and Born charges with their ground state (24 atoms, 36 k-points, further k-points of its own for the field's response): 1.8 min on 16 vCPUs (Intel Xeon).", "pydefect, finite-size charge corrections, 9 runs: 2 to 7 s each on 4 vCPUs, summing to 29 s.", "Its runs, timed or not, include those on the perfect crystal, and any on an element, but not those behind its hull of competing phases."]}}